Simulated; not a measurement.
{"formula": "Mo3Al", "space_group": "Pm-3n", "property": "dilute substitutional solute", "of": {"solute": "Se"}, "method": {"name": "r²SCAN supercell, relaxed in a fixed cell and corrected for its strain", "program": "dft", "known_error": "In pure non-magnetic metals, plain r²SCAN missed 22 measured heats of solution by 0.13 eV on average and up to 0.5, 32 changes of volume by 0.6 Å³ and up to 3.8, with transition metals' the worst, and 18 bindings with a vacancy by 0.07 eV and up to 0.2, and all three heats at saturation were 0.3 to 0.7 eV too high; no compound was checked."}, "notes": ["One atom of Se took the place of one of Al or Mo in a supercell of 64 atoms that repeats every 9.9 Å, and the atoms were relaxed in the fixed cell. Each of two unlike sites was calculated."], "values": {"replaces": "Al", "heat_of_solution_from_its_element_eV": 0.81, "chemical_potential_of_the_replaced_atom_for_that_heat_from_its_element_eV": -1.03, "heat_of_solution_at_saturation_eV": 1.93, "change_of_volume_Å3_per_solute_atom": 0.3, "strongest_binding_with_a_neighbouring_vacancy_eV": 0.94, "that_vacancy_is_of": "Mo"}, "structure": {"cell": {"a": 4.946}, "sites": [["Mo", "6c", 0.25, 0, 0.5], ["Al", "2a", 0, 0, 0]], "relaxed_in": "r²SCAN", "starting_structure": "a calculated one from the Materials Project"}, "ground_state": {"method": "r²SCAN", "program": "dft", "energy_above_hull_meV_per_atom": 0, "magnetic_order": "none"}, "notes_on_the_results": {"notes": ["Its heat of solution on Al is 0.81 eV, counted from trigonal Se (space group P3_121). That is for the growth of the host that favours the solute most, with a chemical potential, counted from the element at 0 K, of −1.03 eV for Al, in equilibrium with elemental Mo. The heat would be 2.37 eV on Mo, in the growth that favours each. So those differences needn't be site preferences. The Se prefers the site of Al to that of Mo by 1.76 eV where the host is grown poorest in Al, and the site of Al to that of Mo by 0.98 eV where it is poorest in Mo. At saturation the heat on Al is 1.93 eV, with chemical potentials, counted from the elements at 0 K, of −1.12 eV for Se and −1.03 eV for Al, in equilibrium with elemental Mo and solid MoSe₂ from the Materials Project. The higher the heat at saturation, the less dissolves.", "With the Se on Al, relaxing moves the nearest atoms: 12 Mo by 0.01 Å outwards. The Se stays on the site, and as nearest neighbours has 12 Mo at 2.78 Å. By the cell's stress and the host's bulk modulus, each atom of Se would swell the crystal by 0.3 Å³, or 2% of a mean atom's volume. This state has no moments, and no run started with one on the solute.", "On Mo the Se would change the volume by +3.8 Å³, ends 0.51 Å off the site, and has 6 Mo at 2.47 to 2.89 Å and 3 Al at 2.52 to 2.83 Å.", "Its binding energy with a vacancy of Mo at 2.76 Å is 0.94 eV, so they attract. There the Se, which is on Al, moves 0.22 Å towards the empty site. With other neighbours it is 0.14 eV for Al at 4.28 Å. Each is counted from the solute and the vacancy in cells of their own, with every cell corrected for its strain. A lone vacancy takes 2.86 eV on Al and 3.54 eV on Mo, in the growth for which the heat of solution is given. The vacancies' order may differ at other chemical potentials. No other form of a vacancy was sought, such as one in which another element's atom has moved in or two neighbours have bonded, and that can be much cheaper. A vacancy of Mo is rare on its own, as it takes over 0.3 eV more than the cheapest. But at its best place beside the Se it's cheaper than any lone vacancy, and no other there is over 0.3 eV cheaper still, so its binding counts.", "No site between the atoms was calculated. Each cell without a vacancy was relaxed again after the Se had been pushed 0.3 Å off its place, so that no symmetry could hold it. That lowered the cell's energy by 0.22 eV for the lone Se on Mo, and the results above are for that form. The cells with a vacancy kept their starting symmetry. A lower form may still have been missed. Zero-point motion and the entropy of vibrations are left out."]}, "run_times": {"this_property": ["Choice of a supercell: 2 s on 16 vCPUs (AMD EPYC).", "r²SCAN single point, 3 runs (8 atoms, 2,048 k-points): 9 to 13 s each on 4 vCPUs, summing to 34 s.", "r²SCAN single point, 12 runs: from 19 s (64 atoms, 3×3×3 k-mesh, spin-polarised) to 4.3 min (63 atoms, 256 k-points) on 16 vCPUs (AMD EPYC), summing to 18 min.", "r²SCAN relaxation in a fixed cell, 12 runs (3×3×3 k-mesh): from 14 s (64 atoms, 3 steps) to 69 s (63 atoms, 5 steps) on 16 vCPUs (AMD EPYC), summing to 6.6 min.", "r²SCAN relaxation in a fixed cell, 3 runs (64 atoms, 3×3×3 k-mesh): from 2.3 min (6 steps) to 6.1 min (5 steps) on 16 vCPUs (Intel Xeon), summing to 12 min.", "r²SCAN single point, 2 runs (64 atoms): 2.5 min (3×3×3 k-mesh, spin-polarised) and 8.2 min (256 k-points) on 16 vCPUs (Intel Xeon).", "Together these used 13 vCPU-hours.", "Its runs, timed or not, include those on the perfect crystal, but not any shared ones behind its elements' energies and its competing phases."]}}